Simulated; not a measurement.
{"formula": "InGaAs2", "space_group": "P-4m2", "property": "phonon spectrum", "method": {"name": "harmonic phonons by finite displacements in r²SCAN+rVV10", "program": "The DFT code for the forces and phonopy 4.13 for the interpolation, with our own scripts for the force constants and sums", "known_error": "In our tests of r²SCAN on insulators without moments, the highest optical frequency at Γ, without any longitudinal shift, was typically 1.3% from the measured one (91 crystals) and the entropy at 298 K 1.2% (62), with nine in ten within about 6 and 4%, but one soft polar mode was 30% too low."}, "notes": ["The force constants are from frozen waves at 7 distinct wavevectors, on a superlattice that is at least 11 Å across.", "The LO–TO splitting is from Born charges and ε∞ found by perturbation theory with r²SCAN.", "The optical frequencies at Γ are without the shift of the longitudinal modes.", "The sums over the modes are given whether or not the crystal survives to each temperature, and leave out anharmonicity and thermal expansion.", "An instability between the calculated wavevectors could be missed, as could a weak one to a uniform strain.", "The Debye temperature is that of a Debye spectrum with the same mean frequency, and can lie far from the usual one, which rests on the sound waves.", "The dispersion's lines are in the reciprocal axes of the conventional cell, and run from Γ up to the wave that doubles the primitive cell. A point with * is interpolated, which is least sure for the lowest branches, and can make a real mode imaginary. At ζ = 0 the longitudinal modes have their shift for that direction."], "caution": "The crystal's structure or ground state is in some doubt; see the notes after the results.", "structure": {"cell": {"a": 4.136, "c": 5.898}, "sites": [["In", "1a", 0, 0, 0], ["Ga", "1c", 0.5, 0.5, 0.5], ["As", "2g", 0, 0.5, 0.2702]], "relaxed_in": "r²SCAN+rVV10", "starting_structure": "a calculated one from the Materials Project"}, "values": {"has_imaginary_modes": false, "highest_frequency_cm-1": 265, "optical_frequencies_at_gamma_cm-1": [63, 63, 198, 211, 224, 224, 243, 243, 247], "highest_longitudinal_frequency_at_gamma_cm-1": 265, "frequencies_at_zone_boundary_cm-1": {"R": [45, 49, 53, 56, 172, 187, 217, 223, 224, 237, 238, 243], "Z": [51, 51, 64, 64, 110, 125, 221, 221, 239, 239, 243, 262], "M": [54, 63, 63, 77, 201, 201, 204, 214, 227, 233, 235, 235], "X": [55, 66, 83, 86, 141, 150, 212, 221, 221, 240, 245, 250], "A": [72, 91, 91, 92, 178, 178, 186, 193, 234, 234, 240, 247]}, "dispersion_cm-1": {"(ζ, 0, 0)": {"ζ = 0": [0, 0, 0, 63, 63, 198, 211, 224, 227, 243, 247, 263], "ζ = 1/8*": [21, 27, 44, 64, 73, 192, 204, 224, 233, 243, 244, 261], "ζ = 1/4*": [38, 54, 67, 77, 92, 180, 197, 223, 239, 240, 242, 254], "ζ = 3/8*": [50, 67, 75, 86, 119, 165, 202, 222, 232, 240, 243, 250], "ζ = 1/2": [55, 66, 83, 86, 141, 150, 212, 221, 221, 240, 245, 250]}, "(ζ, ζ, 0)": {"ζ = 0": [0, 0, 0, 63, 63, 198, 211, 224, 227, 243, 247, 263], "ζ = 1/8*": [33, 41, 55, 68, 79, 188, 199, 225, 236, 240, 242, 260], "ζ = 1/4*": [57, 63, 71, 96, 114, 177, 191, 226, 231, 239, 239, 254], "ζ = 3/8*": [59, 67, 67, 84, 165, 191, 199, 226, 229, 231, 236, 244], "ζ = 1/2": [54, 63, 63, 77, 201, 201, 204, 214, 227, 233, 235, 235]}, "(0, 0, ζ)": {"ζ = 0": [0, 0, 0, 63, 63, 200, 211, 224, 224, 243, 243, 265], "ζ = 1/8*": [17, 17, 31, 64, 64, 187, 221, 223, 223, 242, 242, 265], "ζ = 1/4*": [33, 33, 60, 65, 65, 167, 222, 222, 233, 241, 241, 264], "ζ = 3/8*": [45, 45, 66, 66, 89, 144, 221, 221, 240, 240, 240, 263], "ζ = 1/2": [51, 51, 64, 64, 110, 125, 221, 221, 239, 239, 243, 262]}}, "density_of_states": {"bin_width_cm-1": 20, "percent_of_modes": [0, 1, 9, 17, 7, 1, 2, 4, 7, 3, 8, 25, 15, 0]}, "mean_frequency_cm-1": 163, "mean_frequency_by_element_cm-1": {"In": 127, "Ga": 166, "As": 180}, "debye_temperature_of_the_mean_frequency_K": 313, "widest_gap_cm-1": 0, "zero_point_energy_meV_per_atom": 30.3, "vibrational_free_energy_meV_per_atom": {"50 K": 30, "100 K": 25, "200 K": 4, "298 K": -28, "600 K": -167, "1000 K": -412}, "vibrational_entropy_J_per_K_mol_atoms": {"50 K": 4.8, "100 K": 13.0, "200 K": 26.3, "298 K": 35.4, "600 K": 52.3, "1000 K": 64.9}, "isochoric_heat_capacity_J_per_K_mol_atoms": {"50 K": 8.0, "100 K": 15.9, "200 K": 21.9, "298 K": 23.5, "600 K": 24.6, "1000 K": 24.8}, "isochoric_specific_heat_at_298_K_J_per_g_K": 0.281, "mean_on_site_force_constant_N_per_m": {"In": 144, "Ga": 136, "As": 165}, "rms_displacement_along_one_axis_at_298_K_Å": {"In": 0.104, "Ga": 0.101, "As": 0.094}, "rms_displacement_along_one_axis_at_0_K_Å": {"In": 0.041, "Ga": 0.044, "As": 0.041}, "rms_displacement_by_axis_at_298_K_Å": {"In": {"c": 0.103, "perpendicular to c": 0.105}, "Ga": {"c": 0.101, "perpendicular to c": 0.101}, "As": {"c": 0.094, "perpendicular to c": 0.095}}}, "measured": ["Measured on Ga0.5In0.5As (alloy, F-43m): zone-centre LO phonon 33.8 meV (film, 300 K, GaAs-like mode, infrared reflection).", "Measured on Ga0.5In0.5As (alloy, F-43m): zone-centre LO phonon 28.9 meV (film, 300 K, InAs-like mode, infrared reflection)."], "ground_state": {"method": "r²SCAN+rVV10", "program": "dft", "energy_above_hull_meV_per_atom": 23, "magnetic_order": "none"}, "notes_on_the_results": {"notes": ["The zone's boundary is listed only where a wave doubles the cell. The softest mode there has 66% of its kinetic energy on In and 34% on As, and moves the atoms mostly perpendicular to c. In moves furthest.", "The spectrum has no gap wider than 6 cm⁻¹.", "The remaining notes are on the crystal's structure and ground state.", "Another structure of this formula, one from Alexandria in space group I-42d, lies 15 meV per atom below the crystal.", "In r²SCAN+rVV10, a gap as narrow as this crystal's is often half the real one, or less."]}, "run_times": {"this_property": ["r²SCAN+rVV10 single point, 7 runs (4 atoms, 512 k-points): 11 to 28 s each on 4 vCPUs (AMD EPYC), summing to 2.8 min.", "r²SCAN+rVV10 single point, 21 runs: from 14 s (8 atoms, 256 k-points) to 40 s (16 atoms, 128 k-points) on 16 vCPUs (AMD EPYC), summing to 7.1 min.", "r²SCAN DFPT permittivity and Born charges with their ground state (4 atoms, 392 k-points, further k-points of its own for the field's response): 67 s on 4 vCPUs (AMD EPYC).", "phonopy, phonon spectrum and thermal properties from given force constants (4 atoms): 3 s on 4 vCPUs (AMD EPYC).", "phonopy, phonon density of states from given force constants (4 atoms): 2 s on 4 vCPUs (AMD EPYC).", "phonopy, phonon dispersion from given force constants (4 atoms): 1 s on 4 vCPUs (AMD EPYC).", "Together these used 2.2 vCPU-hours."]}}